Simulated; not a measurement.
{"formula": "CrO(SeO4)", "space_group": "P-1", "property": "magnetic ground state among collinear orders", "method": {"name": "r²SCAN", "program": "dft", "known_error": "On insulators without a U in our tests, it told rightly whether a magnet has a net moment or is an antiferromagnet in 124 of 135, missed measured ordered moments by 0.4 μB on average, and gave an order to 9 of 22 that really have none. Its competing phases and elements may have used one too. Put on one zero, their energies agreed within 0.13 meV per atom in nine of ten, but about one magnetic run in fifty ended in another state."}, "notes": ["The moments are spins alone, and a site's is that within a sphere whose radius is about 0.4 of its atom's shortest bond.", "A label such as Cr1 counts that element's sites, in the structure's order."], "caution": "Some of these results are doubtful; see the notes after them.", "values": {"magnetic_order": "antiferromagnetic", "kind_of_order_is_decided_in_this_method": false, "net_moment_μB_per_formula_unit": 0.0, "site_moments_μB": {"Cr1": [2.01, -2.01], "Cr2": [1.39, -1.39], "O1": [0.21, -0.21]}, "list_of_orders": [{"order": "the ground state's order (spins opposed in none of the Cr1–Cr2 pairs at 3.50 Å, all of the Cr1–Cr1 pairs at 5.24 Å and all of the Cr1–Cr2 pairs at 5.25 Å)", "energy_meV_per_magnetic_atom": -2.2}, {"order": "spins opposed in none of the Cr1–Cr2 pairs at 3.50 Å, none of the Cr1–Cr1 pairs at 5.24 Å and half of the Cr1–Cr2 pairs at 5.25 Å", "energy_meV_per_magnetic_atom": -2.1}, {"order": "spins opposed in none of the Cr1–Cr2 pairs at 3.50 Å, all of the Cr1–Cr1 pairs at 5.24 Å and half of the Cr1–Cr2 pairs at 5.25 Å", "energy_meV_per_magnetic_atom": -1.7}, {"order": "parallel spins", "energy_meV_per_magnetic_atom": 0}, {"order": "spins opposed in all of the Cr1–Cr2 pairs at 3.50 Å, all of the Cr1–Cr1 pairs at 5.24 Å and half of the Cr1–Cr2 pairs at 5.25 Å (0.5 to 2.1 μB on Cr)", "energy_meV_per_magnetic_atom": 190}]}, "structure": {"cell": {"a": 5.242, "b": 5.265, "c": 7.008, "alpha": 109.67, "beta": 109.46, "gamma": 91.14}, "sites": [["Cr", "1a", 0, 0, 0], ["Cr", "1b", 0, 0, 0.5], ["Se", "2i", 0.3788, 0.6244, 0.2512], ["O", "2i", 0.0442, 0.9585, 0.7419], ["O", "2i", 0.2507, 0.7336, 0.0482], ["O", "2i", 0.2748, 0.7575, 0.4583], ["O", "2i", 0.2855, 0.3237, 0.6558], ["O", "2i", 0.3174, 0.2908, 0.1579]], "relaxed_in": "r²SCAN", "starting_structure": "a calculated one from the Alexandria database"}, "ground_state": {"method": "r²SCAN", "program": "dft", "energy_above_hull_meV_per_atom": 55}, "notes_on_the_results": {"notes": ["By their coarse meshes of k-points, the list's energies can be several meV off.", "The magnetic order is undecided, since the lowest states are too close to rank with confidence. One of them has a net moment of 2.0 μB per formula unit, and the values are for another. Spins are parallel out to 3.50 Å, and opposed in all of the Cr1–Cr1 pairs at 5.24 Å and in all of the Cr2–Cr2 pairs at 5.24 Å. The spins form alternating (1 −1 0) layers, 3.8 Å apart. The pairs that O bridges at over 140° are Cr–O–Cr at 3.50 Å (159°), all parallel.", "This is the lowest state found from 21 collinear starts. The list's distances and energies, per Cr, are from rougher runs with fewer k-points, on the structure relaxed from parallel spins. With the two compared states relaxed and with the full k-points, this state lies 0.9 meV per Cr below parallel spins. In the rougher runs, an opposed order at −2.1 meV per Cr has a gap in r²SCAN that is 0.09 eV wider than parallel spins'. The list leaves out further states, from +51 up.", "Without a U, the gap in r²SCAN of a compound with moments on an open d shell can be several times too narrow."]}}